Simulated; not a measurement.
{"formula": "Ti6Pd7Al16", "space_group": "Fm-3m", "property": "phonon-limited electrical resistivity", "method": {"name": "Harmonic phonons and their coupling to the electrons by linear response in r²SCAN, without spin–orbit coupling, and then the Boltzmann equation, whose result our own script scales to the converged plasma energy", "program": "dft", "known_error": "In our tests it gave 0.35 to 1.6 times the measured resistivities of 37 compounds, and typically 0.85 times."}, "notes": ["The mesh of phonons stands for a supercell 12 Å wide. The electrons' smearing of 0.4 eV, with which the phonons were calculated, can hide a weak charge-density wave. For the sums over the Fermi surface, the phonons and their coupling were interpolated onto a much denser mesh.", "The wire is a square one along an edge of the cubic cell, whose walls scatter every electron diffusely. Wires in other directions may differ: in our two tests on cubic metals, they gave up to 7% more in NiAl, and about twice as much in ReO₃."], "structure": {"cell": {"a": 12.151}, "sites": [["Ti", "24e", 0.3252, 0, 0], ["Pd", "4a", 0, 0, 0], ["Pd", "24d", 0, 0.25, 0.25], ["Al", "32f", 0.1203, 0.1203, 0.1203], ["Al", "32f", 0.338, 0.338, 0.338]], "relaxed_in": "r²SCAN", "starting_structure": "a calculated one from the Materials Project"}, "values": {"resistivity_300K_microohm_cm": 81, "resistivity_rise_300K_percent_per_K": 0.36, "resistivity_77K_microohm_cm": 15, "resistivity_of_8nm_wire_along_best_of_three_axes_300K_microohm_cm": 130, "current_weighted_mean_free_path_300K_nm": 5.3, "drude_lifetime_300K_fs": 8.3, "electronic_thermal_conductivity_by_wiedemann_franz_300K_W_per_m_K": 9.0, "plasma_energy_eV": 2.7, "root_mean_square_fermi_speed_1e6_m_per_s": 0.38, "states_of_both_spins_at_fermi_level_per_eV_per_atom": 0.29, "electron_phonon_coupling_lambda": null, "transport_electron_phonon_coupling": 0.59, "phonon_energy_below_which_half_of_the_transport_coupling_lies_meV": 11, "phonon_energy_below_which_half_of_the_resistivity_at_77K_lies_meV": 7.5}, "ground_state": {"method": "r²SCAN", "program": "dft", "energy_above_hull_meV_per_atom": 16, "magnetic_order": "none"}, "notes_on_the_results": {"notes": ["In μΩ cm, the resistivity is 1207 times the transport coupling, λ_tr, over the square of the plasma energy in eV, times 0.96 for how fully 300 K excites the phonons, and times 0.87 for the rest: the current favours the states that scatter least, and the bands change within kT of the Fermi level. The rise with temperature and the value at 77 K are by Ziman's formula, which at 77 K lay 10 to 80% above the full Boltzmann equation in our tests.", "The mean free path isn't scaled to the converged plasma energy, and its convergence with the mesh for the Fermi surface wasn't checked. With an eighth of the points on the mesh for the Fermi surface, the resistivity comes out 3% lower, and the wire's differs by 25%. The density of states on the mesh for the Fermi surface is 6% above the converged one, so λ is probably about as much too high. The figure that is given for the states at the Fermi level is the converged one, and not the mesh's. The phonons' own mesh wasn't refined. At q = (0.5, 0.5, 0.5) in the reciprocal axes of the cell that is given, where a distortion would double the primitive cell, the phonons are merely interpolated, so an instability there could be missed.", "λ comes out at 0.66, but isn't among the values, since it isn't shown to be converged with the meshes.", "The calculation of its superconductivity also tried meshes that this one didn't, and came to λ = 0.66."]}, "run_times": {"this_property": ["r²SCAN single point (29 atoms, 3×3×3 k-mesh): 11 s on 4 vCPUs (AMD EPYC).", "r²SCAN single point (29 atoms, 6×6×6 k-mesh): 7 s on 16 vCPUs (AMD EPYC).", "r²SCAN relaxation (29 atoms, 5×5×5 k-mesh, 2 steps): 7 s on 16 vCPUs (AMD EPYC).", "r²SCAN DFPT electron–phonon coupling with its ground state, Boltzmann resistivity and Eliashberg equations (29 atoms, 108 k-points, 4-point q-mesh, 2,048-point fine k- and q-mesh): 5.0 h on 60 vCPUs (Intel Xeon).", "Together these used 298 vCPU-hours."]}}